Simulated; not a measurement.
{"material": "amorphous SiO₂/largely crystalline HfO₂ with an oxide layer of 50% Ba and 50% W", "family": "dipole layers between amorphous silica and largely crystalline hafnia", "design": {"dopant": "Ba", "codopant": "W", "share": 50}, "added_cations_1e14_per_cm2": {"Ba": 3.63, "W": 3.63}, "method": "Learned potentials made this structure. NEP89 quenched the two films, and PET-MAD relaxed them, and then, with every mass set to 25 u, melted the middle of the stack at 5000 K, held it at 3200 K for 4.5 ps, cooled it to 1400 K in 9 ps and then to 100 K, and relaxed it. r²SCAN at 500 eV (PAW, Γ point, dipole correction) then relaxed it for up to 12 steps, towards 0.12 eV/Å. Atoms tagged 0 stayed where the potentials put them, and those tagged 2 moved as one body. The undoped stacks' and crystalline oxides' values were calculated beforehand in the DFT code, with the same PAW files. A threshold shift is the vacuum step of a blank, which is the same stack with a layer of HfO₂, less this stack's.", "check_against_measurements": "This method missed its check: for six elements, differences between mean shifts were 0.32 V off, where 0.25 was allowed and predicting no change gives 0.44. That supports a large change's direction, and not its size. The other quantities are unchecked. No measured shift was compared for Ba. No measured shift was compared for W.", "limits": "There is no silicon channel, gate metal or fixed charge, and the layer was put at the interface by hand. The potentials have no explicit long-range electrostatics. PET-MAD's energies favour large dipoles more than r²SCAN's do, so it probably exaggerates differences between layers. The slab's free faces can set its gap. The melt's height is fixed by an assumed volume for each oxide, which the added thickness mostly repeats.", "note": "This is one small glass. Its step scatters from glass to glass by 0.6 to 1.2 V, depending on the layer, so only the mean of many is a prediction. A state's shares are as the DFT code divides it among the atoms, and another division would give other shares.", "zero_of_the_shifts": "The blank only adds HfO₂ to HfO₂, which should shift nothing, yet its vacuum step lies 0.26 ± 0.05 V from that of the stack with no layer, for an unknown cause. So the zero of these shifts is unsure by about that much, and those from the blank were mostly more negative than the measured ones.", "threshold_shift_of_all_cells_V": {"mean": -0.804, "standard_error": 0.086, "cells": 128, "mean_from_the_stack_with_no_layer": -0.54}, "r2SCAN": {"vacuum_step_hafnia_less_silica_eV": -1.112, "slab_gap_eV": 2.656, "highest_filled_state_shares": {"O": 0.93, "Si": 0.04, "Hf": 0.01, "Ba": 0.02, "W": 0.0}, "lowest_empty_state_shares": {"O": 0.37, "Si": 0.0, "Hf": 0.06, "Ba": 0.0, "W": 0.57}, "threshold_shift_V": -0.506, "largest_force_left_eV_per_angstrom": 0.095, "dopants": {"Ba": {"effective_coordination_number": 6.43, "oxygen_bond_angstrom": 2.774, "share_of_its_oxygens_on_Si": 0.57, "share_of_its_oxygens_on_Hf": 0.29}, "W": {"effective_coordination_number": 4.6, "oxygen_bond_angstrom": 1.841, "share_of_its_oxygens_on_Si": 0.0, "share_of_its_oxygens_on_Hf": 0.68}}, "Si_O_Si_bridges": 46, "oxygens_on_one_Si": 5, "O_O_bonds": 0}, "structure_from_the_learned_potentials": {"cell_angstrom": [10.5, 10.5, 31.0], "elements": "O O O O O O Si Si O Si Si O Si Si O O O Si O O O O O Si O Si O O O O O O Si O O Si Si Si O Si O O O O Si O O O Si O O Si Si Si O Si O O O Si O Si O O O Si O O O Si O O O Hf O Hf O O Hf O O O O O Hf Hf O O O O O O Hf O Hf O O O O Hf O O O O O O Hf Hf Hf Hf O O Hf O O O Hf Hf O O O Hf O O O Hf Hf Hf O Hf O O O Hf Hf O O Hf O O O O O Hf Ba Ba O O O O O O W W W O O O O O O Ba O O W Ba O O", "tags": "010010110101110000001111100001100101110110010101000011100010001111111111211221122212122212112112111122211112121122222122212122222121121112112111111111111111111111111111", "positions_angstrom": [[6.141, 8.973, 7.768], [9.462, 3.949, 11.148], [9.391, 1.949, 9.528], [10.166, 5.298, 6.722], [0.912, 7.764, 10.337], [6.963, 2.756, 8.881], [8.432, 3.285, 9.926], [0.982, 10.027, 13.678], [1.742, 6.793, 5.95], [4.784, 8.628, 10.886], [8.683, 5.002, 7.328], [9.062, 0.45, 11.553], [7.252, 2.962, 12.908], [4.707, 2.598, 14.662], [5.403, 3.307, 6.923], [3.148, 7.397, 8.127], [1.824, 9.548, 8.451], [3.17, 6.574, 6.722], [3.683, 3.306, 8.901], [4.172, 9.455, 9.517], [6.463, 8.59, 11.015], [8.226, 1.857, 13.57], [9.083, 8.081, 11.606], [2.944, 3.704, 10.321], [4.354, 7.102, 10.608], [0.199, 6.823, 6.472], [8.494, 9.266, 7.044], [4.538, 7.1, 5.994], [6.724, 8.22, 5.473], [2.89, 2.353, 11.249], [1.531, 0.831, 12.828], [7.877, 6.436, 7.107], [0.592, 8.653, 9.038], [1.498, 4.409, 10.306], [10.077, 9.801, 9.522], [9.08, 0.446, 9.962], [0.138, 7.613, 11.753], [7.587, 8.386, 12.205], [7.638, 0.006, 9.282], [6.483, 5.762, 12.866], [5.257, 3.797, 15.641], [3.407, 5.007, 6.974], [8.854, 4.558, 8.902], [0.33, 6.034, 12.144], [5.357, 8.448, 6.411], [7.431, 4.5, 13.397], [4.016, 9.436, 6.753], [5.116, 5.867, 13.61], [8.147, 7.855, 6.262], [7.968, 3.675, 6.643], [6.979, 1.038, 6.935], [7.304, 10.127, 7.756], [2.152, 2.311, 12.753], [5.094, 5.694, 10.383], [7.541, 9.734, 13.127], [4.506, 4.257, 7.889], [0.11, 7.644, 7.874], [5.345, 5.358, 8.803], [7.34, 7.123, 13.191], [3.329, 9.028, 8.202], [9.567, 7.525, 5.494], [6.842, 2.643, 7.271], [7.325, 2.844, 11.266], [9.932, 10.408, 14.012], [4.23, 9.392, 12.134], [8.697, 0.383, 13.118], [4.069, 4.615, 11.024], [9.702, 6.413, 17.216], [6.463, 5.625, 11.223], [0.395, 4.492, 11.554], [0.915, 8.601, 12.799], [5.724, 2.452, 13.329], [10.306, 3.563, 25.525], [3.322, 9.251, 20.219], [5.014, 6.673, 17.306], [10.304, 10.253, 24.0], [5.054, 9.135, 23.713], [6.785, 7.756, 21.584], [1.51, 6.634, 21.365], [5.054, 6.413, 23.513], [5.055, 3.883, 23.703], [6.802, 3.564, 25.523], [6.842, 2.684, 21.652], [8.554, 9.138, 23.707], [5.138, 1.302, 21.41], [6.804, 5.002, 23.993], [10.307, 6.369, 25.465], [10.302, 1.12, 25.477], [6.848, 0.039, 21.854], [1.553, 9.133, 23.708], [10.326, 5.275, 21.819], [6.643, 8.96, 18.043], [1.553, 7.661, 25.097], [3.435, 2.466, 21.51], [5.321, 2.666, 17.382], [8.555, 3.888, 23.711], [5.094, 10.444, 19.983], [3.232, 2.631, 13.919], [1.882, 7.004, 16.854], [6.874, 9.193, 20.082], [5.062, 1.162, 23.516], [8.554, 6.416, 23.511], [3.301, 8.809, 25.527], [6.936, 1.482, 17.792], [3.312, 0.023, 21.875], [1.566, 0.144, 19.899], [5.003, 6.655, 21.377], [1.554, 2.414, 25.102], [8.582, 6.682, 21.407], [5.054, 7.662, 25.1], [6.722, 4.093, 18.294], [6.785, 5.226, 21.831], [10.306, 5.0, 23.994], [3.305, 6.366, 25.469], [1.559, 6.41, 23.511], [10.302, 8.81, 25.524], [3.304, 10.247, 23.999], [10.287, 9.281, 20.167], [6.804, 6.37, 25.468], [6.805, 8.811, 25.526], [8.555, 1.168, 23.516], [1.538, 1.497, 21.393], [1.556, 3.881, 23.707], [8.625, 7.996, 19.869], [3.306, 3.561, 25.524], [3.305, 4.999, 23.994], [8.553, 7.666, 25.095], [5.056, 2.416, 25.098], [3.307, 1.119, 25.468], [8.547, 1.357, 21.395], [1.55, 1.161, 23.519], [10.333, 7.837, 21.664], [9.937, 3.527, 18.098], [6.804, 10.253, 24.001], [10.209, 3.995, 20.008], [3.288, 7.787, 21.691], [1.568, 3.13, 20.019], [8.555, 2.415, 25.102], [4.986, 7.95, 19.809], [10.209, 2.536, 21.496], [6.809, 1.121, 25.476], [10.317, 0.059, 21.86], [5.181, 5.106, 20.017], [3.505, 3.761, 19.986], [7.233, 5.653, 16.138], [3.381, 7.66, 14.173], [3.15, 5.254, 21.581], [5.344, 2.656, 19.791], [5.013, 8.876, 15.758], [8.584, 10.49, 19.922], [8.172, 3.195, 16.054], [1.871, 9.763, 14.943], [5.014, 8.425, 17.439], [6.815, 4.012, 20.204], [0.594, 7.108, 18.001], [0.084, 8.873, 18.093], [3.495, 9.282, 18.096], [4.63, 1.463, 15.83], [1.06, 3.518, 12.706], [8.304, 2.691, 19.743], [9.648, 1.034, 17.058], [5.31, 1.223, 10.779], [1.619, 8.026, 19.83], [3.516, 3.078, 18.1], [8.584, 2.33, 17.514], [1.794, 0.642, 17.068], [0.82, 5.755, 19.455], [8.376, 5.168, 20.004]]}, "structure_after_r2SCAN": {"cell_angstrom": [10.5, 10.5, 31.0], "elements": "O O O O O O Si Si O Si Si O Si Si O O O Si O O O O O Si O Si O O O O O O Si O O Si Si Si O Si O O O O Si O O O Si O O Si Si Si O Si O O O Si O Si O O O Si O O O Si O O O Hf O Hf O O Hf O O O O O Hf Hf O O O O O O Hf O Hf O O O O Hf O O O O O O Hf Hf Hf Hf O O Hf O O O Hf Hf O O O Hf O O O Hf Hf Hf O Hf O O O Hf Hf O O Hf O O O O O Hf Ba Ba O O O O O O W W W O O O O O O Ba O O W Ba O O", "tags": "010010110101110000001111100001100101110110010101000011100010001111111111211221122212122212112112111122211112121122222122212122222121121112112111111111111111111111111111", "positions_angstrom": [[6.141, 8.973, 7.768], [9.438, 3.952, 11.145], [9.391, 1.949, 9.528], [10.166, 5.298, 6.722], [0.899, 7.75, 10.326], [6.963, 2.756, 8.881], [8.427, 3.28, 9.92], [0.959, 10.009, 13.639], [1.742, 6.793, 5.95], [4.771, 8.623, 10.892], [8.683, 5.002, 7.328], [9.026, 0.423, 11.549], [7.216, 2.91, 12.863], [4.688, 2.515, 14.548], [5.403, 3.307, 6.923], [3.148, 7.397, 8.127], [1.824, 9.548, 8.451], [3.17, 6.574, 6.722], [3.683, 3.306, 8.901], [4.172, 9.455, 9.517], [6.446, 8.56, 11.016], [8.167, 1.805, 13.553], [9.054, 8.034, 11.592], [2.917, 3.702, 10.303], [4.333, 7.099, 10.607], [0.199, 6.823, 6.472], [8.494, 9.266, 7.044], [4.538, 7.1, 5.994], [6.724, 8.22, 5.473], [2.859, 2.336, 11.203], [1.476, 0.814, 12.765], [7.877, 6.436, 7.107], [0.592, 8.653, 9.038], [1.468, 4.399, 10.276], [10.077, 9.801, 9.522], [9.078, 0.445, 9.963], [0.113, 7.591, 11.734], [7.563, 8.335, 12.204], [7.638, 0.006, 9.282], [6.444, 5.712, 12.829], [5.315, 3.68, 15.513], [3.407, 5.007, 6.974], [8.854, 4.558, 8.902], [0.32, 6.018, 12.131], [5.357, 8.448, 6.411], [7.373, 4.443, 13.371], [4.016, 9.436, 6.753], [5.051, 5.813, 13.516], [8.147, 7.855, 6.262], [7.968, 3.675, 6.643], [6.979, 1.038, 6.935], [7.304, 10.127, 7.756], [2.116, 2.283, 12.697], [5.07, 5.692, 10.381], [7.532, 9.669, 13.14], [4.506, 4.257, 7.889], [0.11, 7.644, 7.874], [5.345, 5.358, 8.803], [7.308, 7.062, 13.177], [3.329, 9.028, 8.202], [9.567, 7.525, 5.494], [6.842, 2.643, 7.271], [7.326, 2.813, 11.232], [9.914, 10.379, 13.985], [4.198, 9.39, 12.125], [8.661, 0.336, 13.113], [4.033, 4.616, 11.011], [9.803, 6.101, 17.054], [6.455, 5.589, 11.186], [0.377, 4.484, 11.533], [0.885, 8.581, 12.774], [5.677, 2.376, 13.204], [10.321, 3.376, 25.26], [3.329, 9.074, 19.935], [4.964, 6.631, 16.943], [10.319, 10.066, 23.735], [5.07, 8.948, 23.447], [6.795, 7.582, 21.334], [1.537, 6.446, 21.112], [5.069, 6.226, 23.248], [5.07, 3.696, 23.438], [6.818, 3.377, 25.258], [6.868, 2.514, 21.393], [8.569, 8.951, 23.442], [5.151, 1.119, 21.148], [6.82, 4.815, 23.728], [10.322, 6.182, 25.2], [10.317, 0.933, 25.212], [6.87, -0.142, 21.578], [1.569, 8.946, 23.443], [10.348, 5.098, 21.561], [6.692, 8.801, 17.789], [1.569, 7.474, 24.832], [3.469, 2.282, 21.285], [5.353, 2.521, 17.226], [8.57, 3.701, 23.446], [5.106, 10.283, 19.706], [3.194, 2.604, 13.86], [1.938, 6.796, 16.572], [6.89, 9.01, 19.827], [5.077, 0.975, 23.251], [8.57, 6.229, 23.245], [3.317, 8.622, 25.262], [6.982, 1.341, 17.523], [3.322, -0.161, 21.599], [1.571, -0.048, 19.632], [5.012, 6.507, 21.123], [1.57, 2.227, 24.836], [8.605, 6.499, 21.15], [5.069, 7.475, 24.835], [6.716, 3.974, 18.084], [6.832, 5.055, 21.562], [10.322, 4.813, 23.729], [3.32, 6.18, 25.204], [1.574, 6.223, 23.246], [10.318, 8.624, 25.259], [3.32, 10.06, 23.734], [10.294, 9.087, 19.874], [6.819, 6.183, 25.203], [6.82, 8.624, 25.26], [8.571, 0.981, 23.251], [1.563, 1.293, 21.149], [1.572, 3.694, 23.442], [8.618, 7.807, 19.612], [3.321, 3.374, 25.259], [3.321, 4.812, 23.729], [8.569, 7.479, 24.83], [5.071, 2.229, 24.833], [3.322, 0.932, 25.203], [8.575, 1.166, 21.129], [1.566, 0.974, 23.254], [10.36, 7.655, 21.371], [10.171, 3.107, 17.909], [6.82, 10.066, 23.736], [10.257, 3.782, 19.773], [3.297, 7.618, 21.426], [1.604, 2.909, 19.835], [8.57, 2.228, 24.837], [5.003, 7.788, 19.538], [10.22, 2.348, 21.262], [6.824, 0.934, 25.211], [10.329, -0.132, 21.587], [5.191, 4.942, 19.804], [3.51, 3.599, 19.781], [7.309, 5.579, 16.049], [3.305, 7.574, 14.1], [3.168, 5.076, 21.368], [5.362, 2.493, 19.548], [5.058, 8.903, 15.51], [8.614, 10.318, 19.636], [8.324, 3.134, 15.916], [1.878, 9.756, 14.882], [5.035, 8.371, 17.16], [6.844, 3.853, 19.972], [0.694, 6.879, 17.77], [0.095, 8.611, 17.837], [3.494, 9.174, 17.83], [4.6, 1.357, 15.687], [1.044, 3.505, 12.676], [8.334, 2.523, 19.478], [9.626, 0.773, 16.707], [5.287, 1.231, 10.687], [1.654, 7.814, 19.544], [3.509, 2.943, 17.894], [8.672, 2.106, 17.283], [1.836, 0.755, 16.928], [0.952, 5.51, 19.219], [8.427, 4.983, 19.743]]}, "run_times": ["melt and quench of 2 cells with the learned potential PET-MAD, 64 runs (168 atoms): 2,217 to 6,016 s each on 4 vCPUs (AMD EPYC, Intel Xeon).", "r²SCAN relaxation, 128 runs (168 atoms): 144 to 1,282 s each on 16 vCPUs (AMD EPYC, Intel Xeon).", "HSE06 single point, 4 runs (168 atoms): 447 to 1,241 s each on 16 vCPUs (AMD EPYC, Intel Xeon)."]}